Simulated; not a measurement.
{"formula": "Zr4Co3Ru", "space_group": "Pmmm", "property": "Bader charges", "method": {"name": "r²SCAN, with Bader's analysis of the density", "program": "our DFT code", "known_error": "In our tests on over 100 crystals, our DFT code's and VASP's mean charges of an element differed by 0.01 e in the median, and by about 0.3 e at most, in perchlorates, where our DFT code's match a calculation with all the electrons."}, "notes": ["Sites are numbered by element in the order of the structure's list, and are given only where an element's atoms differ by 0.05 e or more.", "A Bader charge is not an oxidation state: in a salt it's usually smaller, and in an alloy it also counts how the atoms share the space.", "Our own script averages the atoms' charges, and gives any maximum of the density on a bond between two like atoms of a non-metal or metalloid to those atoms.", "Electrons between the atoms, as in an electride, count as an atom's unless the density has a maximum there.", "The remaining notes are on the crystal's structure and ground state.", "r²SCAN puts the magnetic metals Cr, Fe and Co too low in energy beside many of their compounds, so one that has been made can seem unstable, most of all where that element is among its competing phases.", "r²SCAN can give a metal moments that are too large, or that the real one lacks, and can choose the wrong order."], "structure": {"cell": {"a": 3.214, "b": 4.564, "c": 9.134}, "sites": [["Zr", "1a", 0, 0, 0], ["Zr", "1c", 0, 0, 0.5], ["Zr", "2r", 0, 0.5, 0.2471], ["Co", "1f", 0.5, 0.5, 0], ["Co", "2s", 0.5, 0, 0.2488], ["Ru", "1h", 0.5, 0.5, 0.5]], "relaxed_in": "r²SCAN", "starting_structure": "a calculated one from the Alexandria database"}, "values": {"mean_charges_e": {"Zr": 1.4, "Co": -1.27, "Ru": -1.78}, "charges_of_unlike_sites_e": {"Zr1": 1.36, "Zr2": 1.44, "Zr3": 1.4, "Co1": -1.35, "Co2": -1.24}, "mean_basin_volumes_Å3": {"Zr": 14.1, "Co": 18.4, "Ru": 22.4}}, "ground_state": {"method": "r²SCAN", "program": "our DFT code", "energy_above_hull_meV_per_atom": 8, "magnetic_order": "ferromagnetic"}, "run_times": {"this_property": ["Our DFT code, r²SCAN single point with Bader charges (8 atoms, 672 k-points, spin-polarised): 41 s on 16 vCPUs (AMD EPYC)."]}}